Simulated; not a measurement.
{"formula": "C7H16N2O4", "space_group": "P2_1", "property": "electric field gradients and quadrupole couplings", "method": {"name": "r²SCAN+rVV10", "program": "dft", "known_error": "In our tests on 74 crystals, 83 quadrupole couplings of various elements lay typically 10% from the measured ones, and within 25% four times in five, though small ones can be far off."}, "notes": ["The gradients are for atoms at rest. Vzz is the tensor's principal value of largest size. A coupling is the size of eQVzz/h, for the isotope's tabulated quadrupole moment Q (Stone, IAEA, INDC(NDS)-0833, 2021). A site's number counts its element's sites in the structure's order.", "Our tests had no ²H, and no ¹⁴N in a molecule. Where water or a CH₃, NH₃ or NH₄ group turns, a measured coupling is an average, and can be far smaller.", "The remaining notes are on the crystal's structure and ground state.", "In a crystal of molecules, the gap in r²SCAN+rVV10 was typically 35 to 45% narrower than by G₀W₀ in our tests."], "caution": "Some of these results are doubtful; see the notes after them.", "values": {"sites": {"C1": {"Vzz_1e21_V_per_m2": 2.69, "asymmetry": 0.31}, "C2": {"Vzz_1e21_V_per_m2": 3.68, "asymmetry": 0.43}, "C3": {"Vzz_1e21_V_per_m2": 3.62, "asymmetry": 0.42}, "C4": {"Vzz_1e21_V_per_m2": 0.92, "asymmetry": 0.29}, "C5": {"Vzz_1e21_V_per_m2": 3.84, "asymmetry": 0.23}, "C6": {"Vzz_1e21_V_per_m2": 0.48, "asymmetry": 0.6}, "C7": {"Vzz_1e21_V_per_m2": 3.66, "asymmetry": 0.16}, "H1": {"Vzz_1e21_V_per_m2": 3.03, "asymmetry": 0.21, "isotope": "2H", "quadrupole_coupling_size_MHz": 0.209, "highest_NQR_line_MHz": 0.168}, "H2": {"Vzz_1e21_V_per_m2": 2.66, "asymmetry": 0.05, "isotope": "2H", "quadrupole_coupling_size_MHz": 0.184, "highest_NQR_line_MHz": 0.14}, "H3": {"Vzz_1e21_V_per_m2": 2.62, "asymmetry": 0.02, "isotope": "2H", "quadrupole_coupling_size_MHz": 0.181, "highest_NQR_line_MHz": 0.137}, "H4": {"Vzz_1e21_V_per_m2": 2.64, "asymmetry": 0.08, "isotope": "2H", "quadrupole_coupling_size_MHz": 0.182, "highest_NQR_line_MHz": 0.14}, "H5": {"Vzz_1e21_V_per_m2": 2.81, "asymmetry": 0.04, "isotope": "2H", "quadrupole_coupling_size_MHz": 0.194, "highest_NQR_line_MHz": 0.148}, "H6": {"Vzz_1e21_V_per_m2": 3.18, "asymmetry": 0.13, "isotope": "2H", "quadrupole_coupling_size_MHz": 0.22, "highest_NQR_line_MHz": 0.172}, "H7": {"Vzz_1e21_V_per_m2": 2.84, "asymmetry": 0.03, "isotope": "2H", "quadrupole_coupling_size_MHz": 0.196, "highest_NQR_line_MHz": 0.149}, "H8": {"Vzz_1e21_V_per_m2": 3.1, "asymmetry": 0.04, "isotope": "2H", "quadrupole_coupling_size_MHz": 0.214, "highest_NQR_line_MHz": 0.162}, "H9": {"Vzz_1e21_V_per_m2": 2.83, "asymmetry": 0.08, "isotope": "2H", "quadrupole_coupling_size_MHz": 0.196, "highest_NQR_line_MHz": 0.151}, "H10": {"Vzz_1e21_V_per_m2": 2.62, "asymmetry": 0.02, "isotope": "2H", "quadrupole_coupling_size_MHz": 0.181, "highest_NQR_line_MHz": 0.137}, "H11": {"Vzz_1e21_V_per_m2": 2.84, "asymmetry": 0.03, "isotope": "2H", "quadrupole_coupling_size_MHz": 0.196, "highest_NQR_line_MHz": 0.149}, "H12": {"Vzz_1e21_V_per_m2": 2.86, "asymmetry": 0.03, "isotope": "2H", "quadrupole_coupling_size_MHz": 0.198, "highest_NQR_line_MHz": 0.15}, "H13": {"Vzz_1e21_V_per_m2": 2.79, "asymmetry": 0.02, "isotope": "2H", "quadrupole_coupling_size_MHz": 0.192, "highest_NQR_line_MHz": 0.145}, "H14": {"Vzz_1e21_V_per_m2": 2.74, "asymmetry": 0.05, "isotope": "2H", "quadrupole_coupling_size_MHz": 0.189, "highest_NQR_line_MHz": 0.145}, "H15": {"Vzz_1e21_V_per_m2": 2.84, "asymmetry": 0.08, "isotope": "2H", "quadrupole_coupling_size_MHz": 0.196, "highest_NQR_line_MHz": 0.151}, "H16": {"Vzz_1e21_V_per_m2": 2.23, "asymmetry": 0.04, "isotope": "2H", "quadrupole_coupling_size_MHz": 0.154, "highest_NQR_line_MHz": 0.117}, "O1": {"Vzz_1e21_V_per_m2": -15.8, "asymmetry": 0.99, "isotope": "17O", "quadrupole_coupling_size_MHz": 9.75, "highest_NQR_line_MHz": 2.59}, "O2": {"Vzz_1e21_V_per_m2": -14.2, "asymmetry": 0.36, "isotope": "17O", "quadrupole_coupling_size_MHz": 8.81, "highest_NQR_line_MHz": 2.58}, "O3": {"Vzz_1e21_V_per_m2": -13.0, "asymmetry": 0.57, "isotope": "17O", "quadrupole_coupling_size_MHz": 8.03, "highest_NQR_line_MHz": 2.28}, "O4": {"Vzz_1e21_V_per_m2": -12.2, "asymmetry": 0.57, "isotope": "17O", "quadrupole_coupling_size_MHz": 7.57, "highest_NQR_line_MHz": 2.15}, "N1": {"Vzz_1e21_V_per_m2": -7.19, "asymmetry": 0.38, "Vzz_axis": "at 88° to the line to its nearest atom, an H", "isotope": "14N", "quadrupole_coupling_size_MHz": 3.55, "highest_NQR_line_MHz": 3.0}, "N2": {"Vzz_1e21_V_per_m2": 2.57, "asymmetry": 0.45, "Vzz_axis": "towards a neighbouring C", "isotope": "14N", "quadrupole_coupling_size_MHz": 1.27, "highest_NQR_line_MHz": 1.1}}}, "structure": {"cell": {"a": 7.747, "b": 7.098, "c": 8.747, "beta": 110.85}, "sites": [["C", "2a", 0.0099, 0, 0.2274], ["C", "2a", 0.1418, 0.7336, 0.4121], ["C", "2a", 0.1334, 0.0909, 0.1433], ["C", "2a", 0.1642, 0.5229, 0.4233], ["C", "2a", 0.1947, 0.5324, 0.8774], ["C", "2a", 0.3377, 0.0771, 0.2434], ["C", "2a", 0.4875, 0.083, 0.7222], ["H", "2a", -0.0036, 0.7075, 0.1689], ["H", "2a", 0.0367, 0.0723, 0.3441], ["H", "2a", 0.0483, 0.4619, 0.4499], ["H", "2a", 0.0946, 0.2393, 0.1249], ["H", "2a", 0.1642, 0.4616, 0.3091], ["H", "2a", 0.1485, 0.8928, -0.0178], ["H", "2a", 0.2915, 0.4891, 0.5239], ["H", "2a", 0.2944, 0.9292, 0.7834], ["H", "2a", 0.3984, 0.176, 0.6283], ["H", "2a", 0.3336, 0.1474, 0.8664], ["H", "2a", 0.3684, 0.1475, 0.3612], ["H", "2a", 0.3815, 0.9309, 0.2675], ["H", "2a", 0.419, 0.1436, 0.1788], ["H", "2a", 0.3844, 0.6532, 0.2069], ["H", "2a", 0.5141, -0.0434, 0.6646], ["H", "2a", 0.4901, 0.9729, 0.9414], ["O", "2a", 0.0898, 0.0158, 0.9828], ["O", "2a", 0.2006, 0.8346, 0.5351], ["O", "2a", 0.242, 0.6979, 0.9245], ["O", "2a", 0.3032, 0.3935, 0.9106], ["N", "2a", 0.0511, 0.8024, 0.2613], ["N", "2a", 0.3926, 0.0297, 0.8352]], "relaxed_in": "r²SCAN+rVV10", "starting_structure": "a measured one from the Crystallography Open Database"}, "ground_state": {"method": "r²SCAN+rVV10", "program": "dft", "energy_above_hull_meV_per_atom": 100, "magnetic_order": "none"}, "notes_on_the_results": {"notes": ["By Löwdin's projections, N1's p orbital along the axis of Vzz holds 1.61 electrons, and the two across it 1.24 each on average; N2's p orbital along the axis of Vzz holds 1.26 electrons, and the two across it 1.41 each on average. These counts move charge from anions to cations, so they compare only between sites with like neighbours, and to about 0.03 electron. In our tests such counts followed large changes of a gradient, but not always those of about 10%.", "Where the asymmetry is near 1, Vzz's sign and axis say little.", "The remaining notes are on the crystal's structure and ground state.", "The crystal's relaxation moved far from the starting structure.", "Its volume ends 8% smaller than in the measured structure from which it began. The calculation leaves out thermal and zero-point expansion."]}, "run_times": {"this_property": ["r²SCAN+rVV10 single point with electric field gradients (58 atoms, 90 k-points): 21 s on 16 vCPUs (AMD EPYC).", "r²SCAN+rVV10 single point (58 atoms, 90 k-points): 41 s on 16 vCPUs (AMD EPYC).", "Together these used 17 vCPU-minutes."]}}